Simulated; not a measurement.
{"formula": "ZrTa3C4", "space_group": "I4/mmm", "property": "orbital make-up of the electronic states", "method": {"name": "r²SCAN, with Löwdin's projections of the states", "program": "our DFT code", "known_error": "In our tests on 61 crystals, our DFT code and VASP agreed within 0.05 eV on a centre and 1 point on a share nine times in ten, but another choice of orbitals often changes a share by 10 to 60% of itself, and typically moves a centre by 0.1 eV, or by 0.3 for an early metal's d and 0.7 for a metal's p."}, "notes": ["Our DFT code projects the states on free atoms' orbitals, made orthogonal by Löwdin's method, and our own script averages over energy, so counts and shares are approximate.", "A shell's centre is the mean energy of the middle 80% of its filled states, over all its element's atoms, and its marks are the means around their 10% and 90% points. Its count includes its share of the bonds, so a formally empty shell has one too.", "Energies are from the Fermi level, and states are counted down to −17 eV. A shell may have gaps between its marks, so its centre is a mean and needn't be a level. Weight in a distant band can pull a mark far out, and the centre too.", "Densities of states are of both spins, and are converged to about 5%, except beside narrow peaks and in dips. Those at the Fermi level are averaged over about 0.1 eV, so beside a steep edge they take in its tail.", "The rest of the states lies in shells that aren't named, such as most elements' outer s, or in no orbital, as between the atoms. Most metals' empty p shells aren't projected on, so their neighbours' counts and shares take in part of that weight.", "These states are calculated without spin–orbit coupling, which would split Ta 5d."], "structure": {"cell": {"a": 4.518, "c": 9.025}, "sites": [["Zr", "2a", 0, 0, 0], ["Ta", "2b", 0, 0, 0.5], ["Ta", "4d", 0, 0.5, 0.25], ["C", "4c", 0, 0.5, 0], ["C", "4e", 0, 0, 0.2532]], "relaxed_in": "r²SCAN", "starting_structure": "a calculated one, made by putting other elements into a structure from the Materials Project or the Crystallography Open Database and relaxing it with the learned potential PET-OMat"}, "values": {"filled_shells": {"Zr 4d": {"electrons_per_atom": 2.9, "centre_eV": null, "lower_mark_eV": null, "upper_mark_eV": -1.6}, "Ta 5d": {"electrons_per_atom": 3.6, "centre_eV": null, "lower_mark_eV": null, "upper_mark_eV": -1.3}, "C 2p": {"electrons_per_atom": 3.4, "centre_eV": -4.54, "lower_mark_eV": -6.7, "upper_mark_eV": -2.0}}, "states_at_the_fermi_level_per_eV_per_atom": 0.29, "mean_states_per_eV_per_atom_in_ranges_from_the_fermi_level": {"−1.5 to 0 eV": 0.23, "−0.3 to 0 eV": 0.25, "0 to 0.3 eV": 0.3, "0 to 1.5 eV": 0.36}, "shares_at_the_fermi_level_percent": {"Ta 5d": 55, "C 2p": 27, "Zr 4d": 14, "the rest": 5}, "states_at_the_fermi_level_per_eV_per_atom_of_its_element": {"Zr 4d": 0.33, "Ta 5d": 0.43, "C 2p": 0.16}}, "ground_state": {"method": "r²SCAN", "program": "our DFT code", "energy_above_hull_meV_per_atom": 17, "magnetic_order": "none"}, "notes_on_the_results": {"notes": ["Part of Zr 4d lies far down, among the s bands, which pull its lower mark down to −11.5 eV, and can pull its centre too, which comes out at −5.00 eV, so neither is given as a value.", "Part of Ta 5d lies far down, among the s bands, which pull its lower mark down to −10.7 eV, and can pull its centre too, which comes out at −4.89 eV, so neither is given as a value.", "Within 1.5 eV of the Fermi level the density of states, per eV and atom and averaged over about 0.1 eV, is highest (0.46) at the upper end of that range. Within 1.5 eV of the Fermi level it is lowest (0.15) at the lower end of that range."]}, "run_times": {"this_property": ["Our DFT code, r²SCAN single point with density of states (8 atoms, 9×9×9 k-mesh, 16×16×16 k-mesh for the density of states): 8 s on 16 vCPUs (AMD EPYC)."]}}